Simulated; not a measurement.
{"material": "amorphous SiO₂/largely crystalline HfO₂ with an oxide layer of 75% Ge and 25% Al", "family": "dipole layers between amorphous silica and largely crystalline hafnia", "design": {"dopant": "Ge", "codopant": "Al", "share": 25}, "added_cations_1e14_per_cm2": {"Al": 1.81, "Ge": 5.44}, "method": "Learned potentials made this structure. NEP89 quenched the two films, and PET-MAD relaxed them, and then, with every mass set to 25 u, melted the middle of the stack at 5000 K, held it at 3200 K for 4.5 ps, cooled it to 1400 K in 9 ps and then to 100 K, and relaxed it. r²SCAN at 500 eV (PAW, Γ point, dipole correction) then relaxed it for up to 12 steps, towards 0.12 eV/Å. Atoms tagged 0 stayed where the potentials put them, and those tagged 2 moved as one body. The undoped stacks' and crystalline oxides' values were calculated beforehand in the DFT code, with the same PAW files. A threshold shift is the vacuum step of a blank, which is the same stack with a layer of HfO₂, less this stack's.", "check_against_measurements": "This method missed its check: for six elements, differences between mean shifts were 0.32 V off, where 0.25 was allowed and predicting no change gives 0.44. That supports a large change's direction, and not its size. The other quantities are unchecked. Measured with Al alone, in other stacks: +40 mV for each 10¹⁴/cm² (Suarez-Segovia et al., IEEE Electron Device Letters), and +0.12 V for 0.56 nm of its oxide (Zheng et al., IEEE Transactions on Electron Devices, 2022). No measured shift was compared for Ge.", "limits": "There is no silicon channel, gate metal or fixed charge, and the layer was put at the interface by hand. The potentials have no explicit long-range electrostatics. PET-MAD's energies favour large dipoles more than r²SCAN's do, so it probably exaggerates differences between layers. The slab's free faces can set its gap. The melt's height is fixed by an assumed volume for each oxide, which the added thickness mostly repeats.", "note": "This is one small glass. Its step scatters from glass to glass by 0.6 to 1.2 V, depending on the layer, so only the mean of many is a prediction. A state's shares are as the DFT code divides it among the atoms, and another division would give other shares.", "zero_of_the_shifts": "The blank only adds HfO₂ to HfO₂, which should shift nothing, yet its vacuum step lies 0.26 ± 0.05 V from that of the stack with no layer, for an unknown cause. So the zero of these shifts is unsure by about that much, and those from the blank were mostly more negative than the measured ones.", "threshold_shift_of_all_cells_V": {"mean": 0.017, "standard_error": 0.077, "cells": 126, "mean_from_the_stack_with_no_layer": 0.277}, "r2SCAN": {"vacuum_step_hafnia_less_silica_eV": -1.782, "slab_gap_eV": 4.193, "highest_filled_state_shares": {"O": 0.95, "Si": 0.0, "Hf": 0.05, "Ge": 0.0, "Al": 0.0}, "lowest_empty_state_shares": {"O": 0.58, "Si": 0.03, "Hf": 0.11, "Ge": 0.27, "Al": 0.02}, "threshold_shift_V": 0.237, "largest_force_left_eV_per_angstrom": 0.078, "dopants": {"Al": {"effective_coordination_number": 3.93, "oxygen_bond_angstrom": 1.759, "share_of_its_oxygens_on_Si": 0.12, "share_of_its_oxygens_on_Hf": 0.75}, "Ge": {"effective_coordination_number": 3.98, "oxygen_bond_angstrom": 1.752, "share_of_its_oxygens_on_Si": 0.33, "share_of_its_oxygens_on_Hf": 0.33}}, "Si_O_Si_bridges": 43, "oxygens_on_one_Si": 10, "O_O_bonds": 0}, "structure_from_the_learned_potentials": {"cell_angstrom": [10.5, 10.5, 29.0], "elements": "O Si Si Si O O O Si O O O O O O O Si O O Si Si O O Si O O Si O O Si O Si O Si O Si O O O Si O O O O O Si Si O O O Si O O O O Si O O Si O O O O O Si O Si O Si Si Si O O O O O Hf O Hf O O Hf Hf Hf Hf Hf O O O Hf O O O O Hf O Hf O O O O O O O O O O O O O Hf O Hf Hf O Hf Hf O O O O Hf Hf O O O Hf O O Hf O Hf Hf Hf O O O Hf O O O O Hf O O Ge Ge O Ge O O O O O Al Ge O Ge O Al O O O O Ge O O O", "tags": "11101010011010101100010010001110100001111110111101101010100001010011101011112111111121212122222122121222122212212221111121112221112222112212212111111111111111111111111", "positions_angstrom": [[8.867, 9.387, 13.095], [6.153, 9.01, 10.479], [1.547, 9.878, 10.88], [6.634, 8.382, 7.478], [1.733, 7.932, 13.59], [3.826, 2.789, 8.792], [8.637, 1.391, 11.998], [9.465, 2.589, 8.245], [0.504, 2.255, 7.781], [4.962, 7.919, 10.694], [1.302, 8.474, 10.079], [0.215, 10.23, 7.739], [7.283, 8.407, 11.453], [9.564, 5.928, 6.058], [5.538, 10.375, 11.165], [0.152, 10.073, 6.103], [9.178, 4.422, 15.314], [4.814, 3.998, 10.786], [8.408, 1.641, 5.808], [4.251, 2.934, 7.253], [5.741, 6.997, 7.479], [4.322, 0.852, 13.508], [5.97, 5.375, 7.4], [7.142, 5.053, 6.336], [7.463, 3.557, 10.97], [5.689, 0.572, 6.07], [8.088, 7.968, 6.934], [10.138, 7.206, 8.368], [8.851, 2.752, 11.155], [1.208, 5.194, 12.794], [6.286, 4.536, 10.45], [8.391, 1.663, 7.443], [3.576, 3.082, 10.351], [6.766, 9.087, 8.92], [2.854, 0.858, 6.116], [1.548, 0.157, 5.444], [4.211, 0.313, 5.4], [1.437, 0.69, 9.916], [0.18, 7.292, 9.912], [3.612, 6.256, 12.099], [6.304, 5.85, 11.389], [10.058, 3.751, 11.579], [2.136, 3.724, 10.706], [4.683, 4.481, 6.953], [8.595, 8.004, 12.289], [4.177, 0.422, 11.926], [3.279, 7.306, 18.343], [9.321, 2.157, 9.745], [3.076, 2.492, 6.191], [5.462, 7.869, 14.911], [0.746, 5.806, 10.226], [6.43, 4.784, 8.836], [9.616, 7.571, 11.109], [9.149, 4.119, 7.849], [5.119, 6.838, 11.914], [2.651, 0.53, 7.726], [2.968, 9.856, 11.663], [9.586, 7.378, 6.835], [9.504, 0.503, 5.41], [8.792, 3.213, 5.41], [6.974, 1.133, 5.22], [3.709, 1.752, 11.196], [6.045, 9.573, 6.565], [3.777, 1.393, 14.964], [5.433, 1.809, 7.107], [8.686, 4.574, 6.355], [8.716, 0.597, 16.465], [9.613, 0.287, 12.704], [0.917, 4.606, 11.303], [1.196, 0.878, 8.36], [8.582, 6.795, 13.427], [10.424, 8.464, 5.938], [8.535, 2.624, 20.119], [6.693, 2.516, 18.203], [1.331, 2.665, 20.09], [8.431, 6.622, 18.548], [10.232, 1.242, 21.965], [3.29, 3.846, 19.535], [4.991, 10.381, 19.809], [3.082, 2.092, 18.328], [5.039, 1.235, 18.201], [10.17, 4.123, 19.676], [10.359, 9.481, 19.699], [6.735, 9.259, 19.686], [6.732, 5.021, 23.354], [1.656, 5.134, 19.492], [4.983, 8.973, 23.718], [4.891, 5.09, 19.704], [4.983, 7.605, 22.248], [5.367, 6.816, 16.119], [3.228, 3.771, 21.768], [6.732, 6.489, 21.959], [10.235, 3.77, 21.771], [10.231, 5.02, 23.356], [3.23, 1.242, 21.962], [7.932, 9.17, 16.517], [4.979, 3.724, 23.718], [1.484, 8.97, 23.72], [4.111, 8.766, 14.924], [10.231, 6.49, 21.963], [4.85, 1.265, 16.158], [1.484, 3.723, 23.73], [1.481, 0.913, 23.78], [8.482, 0.916, 23.779], [4.97, 2.594, 20.061], [8.478, 6.168, 23.777], [6.739, 3.769, 21.77], [4.983, 0.914, 23.772], [5.144, 7.802, 20.029], [4.982, 2.355, 22.247], [6.739, 9.018, 21.764], [8.448, 1.394, 18.378], [1.481, 7.605, 22.245], [1.481, 6.166, 23.777], [8.482, 7.607, 22.246], [1.283, 6.804, 18.31], [6.872, 5.361, 18.136], [8.462, 5.16, 20.035], [0.588, 2.124, 16.117], [1.846, 10.311, 19.763], [10.232, 10.267, 23.351], [3.42, 8.971, 19.631], [8.404, 7.864, 20.159], [0.324, 10.178, 11.846], [3.234, 6.49, 21.963], [6.734, 10.27, 23.35], [10.234, 9.019, 21.764], [3.241, 2.943, 14.923], [6.703, 3.962, 19.653], [9.565, 3.209, 17.914], [1.481, 2.358, 22.254], [8.484, 2.359, 22.252], [3.231, 10.266, 23.349], [8.487, 3.724, 23.729], [10.1, 8.19, 18.19], [8.495, 10.39, 19.795], [3.231, 5.019, 23.354], [6.736, 1.241, 21.96], [6.821, 10.471, 17.919], [4.984, 6.167, 23.78], [8.485, 8.973, 23.721], [5.132, 6.431, 18.078], [3.231, 9.018, 21.763], [1.39, 4.588, 16.662], [10.386, 3.664, 16.393], [9.087, 6.162, 15.001], [3.815, 9.866, 17.753], [0.804, 8.158, 15.068], [6.672, 8.95, 15.126], [10.196, 1.066, 13.934], [5.576, 7.297, 13.405], [1.419, 7.864, 20.044], [10.486, 0.708, 18.492], [1.58, 1.342, 18.939], [2.426, 6.288, 13.368], [1.875, 8.289, 16.487], [3.195, 9.453, 16.199], [3.913, 4.65, 17.431], [10.257, 0.694, 15.578], [3.148, 5.728, 14.856], [0.275, 6.531, 15.285], [10.128, 9.353, 15.517], [8.377, 7.08, 16.31], [2.998, 4.353, 15.94], [10.125, 5.625, 18.174], [6.885, 8.02, 18.047], [2.508, 0.365, 15.405]]}, "structure_after_r2SCAN": {"cell_angstrom": [10.5, 10.5, 29.0], "elements": "O Si Si Si O O O Si O O O O O O O Si O O Si Si O O Si O O Si O O Si O Si O Si O Si O O O Si O O O O O Si Si O O O Si O O O O Si O O Si O O O O O Si O Si O Si Si Si O O O O O Hf O Hf O O Hf Hf Hf Hf Hf O O O Hf O O O O Hf O Hf O O O O O O O O O O O O O Hf O Hf Hf O Hf Hf O O O O Hf Hf O O O Hf O O Hf O Hf Hf Hf O O O Hf O O O O Hf O O Ge Ge O Ge O O O O O Al Ge O Ge O Al O O O O Ge O O O", "tags": "11101010011010101100010010001110100001111110111101101010100001010011101011112111111121212122222122121222122212212221111121112221112222112212212111111111111111111111111", "positions_angstrom": [[8.924, 9.399, 13.103], [6.193, 9.03, 10.468], [1.597, 9.857, 10.847], [6.634, 8.382, 7.478], [1.906, 7.947, 13.471], [3.826, 2.789, 8.792], [8.675, 1.376, 11.983], [9.465, 2.589, 8.245], [0.504, 2.255, 7.781], [5.017, 7.93, 10.671], [1.378, 8.456, 10.034], [0.215, 10.23, 7.739], [7.333, 8.452, 11.442], [9.564, 5.928, 6.058], [5.576, 10.4, 11.116], [0.152, 10.073, 6.103], [9.397, 4.451, 15.223], [4.833, 3.989, 10.794], [8.408, 1.641, 5.808], [4.251, 2.934, 7.253], [5.741, 6.997, 7.479], [4.442, 0.862, 13.442], [5.97, 5.375, 7.4], [7.142, 5.053, 6.336], [7.476, 3.526, 10.96], [5.689, 0.572, 6.07], [8.088, 7.968, 6.934], [10.138, 7.206, 8.368], [8.876, 2.751, 11.157], [1.293, 5.177, 12.783], [6.306, 4.511, 10.438], [8.391, 1.663, 7.443], [3.584, 3.091, 10.345], [6.766, 9.087, 8.92], [2.854, 0.858, 6.116], [1.548, 0.157, 5.444], [4.211, 0.313, 5.4], [1.454, 0.684, 9.911], [0.226, 7.301, 9.885], [3.704, 6.223, 12.02], [6.377, 5.846, 11.336], [10.064, 3.773, 11.591], [2.131, 3.712, 10.676], [4.683, 4.481, 6.953], [8.658, 8.039, 12.249], [4.222, 0.432, 11.879], [3.527, 7.295, 18.223], [9.354, 2.169, 9.748], [3.076, 2.492, 6.191], [5.625, 7.894, 14.817], [0.765, 5.815, 10.237], [6.43, 4.784, 8.836], [9.652, 7.626, 11.051], [9.149, 4.119, 7.849], [5.198, 6.83, 11.858], [2.651, 0.53, 7.726], [3.014, 9.862, 11.636], [9.586, 7.378, 6.835], [9.504, 0.503, 5.41], [8.792, 3.213, 5.41], [6.974, 1.133, 5.22], [3.71, 1.754, 11.176], [6.045, 9.573, 6.565], [3.966, 1.43, 14.899], [5.433, 1.809, 7.107], [8.686, 4.574, 6.355], [8.934, 0.639, 16.324], [9.684, 0.281, 12.66], [0.936, 4.605, 11.297], [1.196, 0.878, 8.36], [8.683, 6.791, 13.345], [10.424, 8.464, 5.938], [8.811, 2.608, 19.984], [6.962, 2.518, 18.07], [1.594, 2.632, 19.951], [8.689, 6.614, 18.409], [10.509, 1.207, 21.822], [3.55, 3.829, 19.398], [5.255, 10.357, 19.695], [3.343, 2.073, 18.2], [5.311, 1.228, 18.083], [10.442, 4.118, 19.548], [10.621, 9.456, 19.55], [7.006, 9.256, 19.557], [7.009, 4.986, 23.21], [1.922, 5.111, 19.361], [5.26, 8.938, 23.575], [5.155, 5.062, 19.585], [5.26, 7.57, 22.104], [5.554, 6.848, 16.026], [3.504, 3.736, 21.625], [7.008, 6.454, 21.816], [10.512, 3.735, 21.628], [10.508, 4.984, 23.213], [3.507, 1.206, 21.819], [8.161, 9.188, 16.375], [5.256, 3.689, 23.575], [1.761, 8.935, 23.576], [4.288, 8.806, 14.803], [10.508, 6.454, 21.82], [5.077, 1.287, 16.052], [1.761, 3.688, 23.587], [1.758, 0.877, 23.637], [8.758, 0.881, 23.636], [5.244, 2.566, 19.918], [8.755, 6.133, 23.634], [7.016, 3.733, 21.627], [5.26, 0.879, 23.629], [5.42, 7.777, 19.883], [5.259, 2.32, 22.104], [7.016, 8.983, 21.621], [8.715, 1.388, 18.247], [1.758, 7.569, 22.102], [1.758, 6.131, 23.634], [8.759, 7.572, 22.102], [1.538, 6.79, 18.157], [7.122, 5.365, 18.011], [8.726, 5.146, 19.896], [0.834, 2.182, 15.942], [2.113, 10.284, 19.602], [10.509, 10.232, 23.208], [3.686, 8.952, 19.497], [8.682, 7.852, 20.021], [0.352, 10.102, 11.799], [3.51, 6.455, 21.82], [7.011, 10.235, 23.206], [10.511, 8.984, 21.62], [3.471, 2.988, 14.828], [6.971, 3.955, 19.514], [9.832, 3.212, 17.791], [1.758, 2.322, 22.111], [8.761, 2.324, 22.109], [3.508, 10.231, 23.206], [8.764, 3.689, 23.586], [10.355, 8.182, 18.04], [8.768, 10.378, 19.659], [3.508, 4.984, 23.211], [7.012, 1.206, 21.817], [7.075, 10.482, 17.803], [5.26, 6.131, 23.637], [8.762, 8.938, 23.578], [5.383, 6.427, 17.974], [3.508, 8.983, 21.62], [1.63, 4.635, 16.564], [10.631, 3.705, 16.272], [9.291, 6.177, 14.878], [4.112, 9.842, 17.633], [1.017, 8.2, 14.961], [6.845, 8.96, 15.039], [10.357, 1.103, 13.816], [5.694, 7.293, 13.328], [1.665, 7.838, 19.905], [10.756, 0.685, 18.326], [1.842, 1.319, 18.792], [2.534, 6.278, 13.293], [2.096, 8.303, 16.383], [3.409, 9.478, 16.105], [4.165, 4.655, 17.317], [10.48, 0.747, 15.456], [3.334, 5.775, 14.762], [0.474, 6.572, 15.166], [10.366, 9.408, 15.41], [8.601, 7.098, 16.19], [3.235, 4.395, 15.834], [10.385, 5.624, 18.057], [7.156, 8.035, 17.916], [2.699, 0.412, 15.377]]}, "run_times": ["melt and quench of 2 cells with the learned potential PET-MAD, 64 runs (167 atoms): 1,915 to 5,042 s each on 4 vCPUs (AMD EPYC, Intel Xeon).", "r²SCAN relaxation, 128 runs (167 atoms): 102 to 1,306 s each on 16 vCPUs (AMD EPYC, Intel Xeon).", "HSE06 single point, 4 runs (167 atoms): 376 to 426 s each on 16 vCPUs (AMD EPYC)."]}